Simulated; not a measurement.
{"formula": "Hf3SiO8", "space_group": "I-42m", "property": "spin–orbit splittings at the band edges", "method": {"name": "r²SCAN with spin–orbit coupling", "program": "dft", "known_error": "In our tests on 11 semiconductors with no atom heavier than tellurium, r²SCAN's split-off energies were typically 5% under the measured ones (in Carrier and Wei, arXiv:cond-mat/0403409), while its gaps are usually too narrow, and its spin splittings have had only one test against measurement (Sakano et al., arXiv:1205.3005)."}, "notes": ["The bands, and so the gap, were made self-consistent with spin–orbit coupling, with no atom moved.", "Coordinates of k are in the reciprocal axes of the conventional cell.", "The remaining notes are on the crystal's structure and ground state.", "The gap in r²SCAN is typically 20 to 30% too narrow, by our tests."], "values": {"r²SCAN_gap_without_the_coupling_eV": 5.15, "r²SCAN_gap_with_the_coupling_eV": 5.14, "valence_top_at": "zone-boundary point k = (0, 0, 1)", "conduction_bottom_at": "near k = (0.51, 0.48, 0.01)", "valence_spin_splitting_meV": 0, "valence_spin_splitting_coefficient_α_eV_Å": "under 0.05", "conduction_spin_splitting_meV": 7, "conduction_spin_splitting_coefficient_α_eV_Å": 0.13}, "structure": {"cell": {"a": 4.934, "c": 10.405}, "sites": [["Hf", "2a", 0, 0, 0], ["Hf", "4d", 0, 0.5, 0.25], ["Si", "2b", 0, 0, 0.5], ["O", "8i", 0.19, 0.19, 0.1614], ["O", "8i", 0.2026, 0.2026, 0.4162]], "relaxed_in": "r²SCAN", "starting_structure": "an ordered model of a disordered alloy, made by putting other elements into a structure from the Materials Project or the Crystallography Open Database and relaxing it with the learned potential PET-OMat"}, "ground_state": {"method": "r²SCAN", "program": "dft", "energy_above_hull_meV_per_atom": 58, "magnetic_order": "none"}, "notes_on_the_results": {"notes": ["Without the coupling, neither edge is a threefold level that lies clear of the other bands, so no split-off energy is given.", "Spins at the valence edge: the band's two branches lie within 1 meV of each other. Near the zone-boundary point k = (0, 0, 1) they have no splitting that is linear in k, or one with a coefficient under 0.05 eV Å.", "Spins at the conduction edge: the band's two branches lie 7.1 meV apart. The edge lies 0.029 Å⁻¹ from the zone-boundary point k = (0.5, 0.5, 0), where time reversal makes them meet, and 1.1 meV lower than the band there. Near that point they part by 2αk, with a linear coefficient α of 0.13 eV Å along [1 −1 0] and next to nothing across it. The spins keep mostly to one axis, along [1 1 0]. Their component along it makes up 99% of their squared length, with each direction of k weighted by its splitting squared. By the same measure, Rashba's pattern makes up 58%. The points that are equivalent to it, or nearly, have other axes, and over them all the share is 50%."]}, "run_times": {"this_property": ["r²SCAN+SOC single point with band energies (12 atoms, 75 k-points, with a search for the band edges over many further k-points): 19 s on 16 vCPUs (AMD EPYC)."]}}